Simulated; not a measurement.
{"formula": "Sr2VO4", "space_group": "Pna2_1", "property": "refractive index and optical absorption", "method": {"name": "r²SCAN+U by independent particles, moved to HSE06's gap, without excitons, local fields, phonons or spin–orbit coupling", "program": "dft", "known_error": "We have no test on magnets, and in our tests on 54 other crystals with direct gaps over 1.2 eV, it missed the refractive index measured below the gap by 3% on average."}, "notes": ["The onsets share the error of HSE06's gap. In our tests on seven magnetic oxides of Ti or V, HSE06's gap was 0.9 to 2.2 eV wider than the measured one.", "The remaining notes are on the crystal's structure and ground state.", "A crystal with this formula and space group has been made, but this one began from another, predicted structure, and needn't have the same arrangement of atoms.", "r²SCAN+U can choose the wrong magnetic order, or give one to a crystal that really has none.", "A U can give moments to a compound with one d electron that really has none, as it does the metal SrVO₃, and VO₂, whose ions really pair."], "caution": "Some of these results are doubtful; see the notes after them.", "values": {"refractive_index_at_long_wavelengths": 1.91, "electronic_permittivity": 3.63, "refractive_index_at_589_nm": 1.95, "refractive_index_at_589_nm_by_polarisation": {"along a": 1.95, "along b": 1.95, "along c": 1.94}, "birefringence_at_long_wavelengths": 0.008, "birefringence_at_589_nm": 0.011, "abbe_number": null, "onset_of_direct_absorption_at_1_per_μm_eV": 2.94, "onset_above_band_gap_eV": 0.21, "onset_of_direct_absorption_at_10_per_μm_eV": 5.63, "direct_absorption_at_589_nm_per_μm": 0, "efficiency_of_an_ideal_solar_cell_0.5_μm_thick_by_direct_absorption_percent": 4.7}, "measured": ["Measured on Sr2VO4 (tetragonal K2NiF4-type, I4/mmm): electronic permittivity 5.93 (ceramic, 13 K, infrared reflectivity).", "Measured on Sr2VO4 (I4/mmm): electronic permittivity 5.83 (polycrystal, 280 K, Lorentz fit to infrared reflectivity)."], "structure": {"cell": {"a": 14.03, "b": 5.805, "c": 10.136}, "sites": [["Sr", "4a", 0.0494, 0.2311, 0], ["Sr", "4a", 0.1205, 0.1903, 0.357], ["Sr", "4a", 0.1302, 0.7291, 0.778], ["Sr", "4a", 0.205, 0.6918, 0.1333], ["V", "4a", 0.0283, 0.2755, 0.6471], ["V", "4a", 0.2227, 0.6973, 0.4886], ["O", "4a", 0.012, 0.0647, 0.7693], ["O", "4a", 0.0274, 0.4694, 0.2173], ["O", "4a", 0.046, 0.7836, 0.0046], ["O", "4a", 0.1222, 0.8639, 0.5362], ["O", "4a", 0.1385, 0.3852, 0.5846], ["O", "4a", 0.1992, 0.1398, 0.1315], ["O", "4a", 0.209, 0.4501, 0.9251], ["O", "4a", 0.2426, 0.5073, 0.3536]], "relaxed_in": "r²SCAN+U (U = 1 eV on V)", "starting_structure": "a calculated one from the Open Quantum Materials Database"}, "ground_state": {"method": "r²SCAN+U", "program": "dft", "energy_above_hull_meV_per_atom": 8, "magnetic_order": "antiferromagnetic"}, "notes_on_the_results": {"notes": ["Every transition is moved up by 1.60 eV, which makes the least direct gap 2.73 eV, as in HSE06. That is also its band gap.", "The transition across r²SCAN+U's least direct gap, at Γ, is forbidden or nearly so: its Kane energy 2|p|²/m is under 0.01 eV. No transition at that point up to 3.0 eV higher has a mean Kane energy of 1 eV.", "Some polarisation reaches 1 per μm at 2.75 eV, and each has done so by 3.22 eV. But they don't all reach it at once until 3.68 eV. By axis, it is first reached at 3.21 eV along a, 2.75 eV along b and 2.92 eV along c.", "Up to 10 eV, the mean ε₂, smoothed by 0.1 eV, has peaks of 0.20 at 3.0 eV, 0.53 at 4.1 eV, 4.8 at 7.6 eV and 4.7 at 9.3 eV.", "The mean index rises by 0.0393 from 656 to 486 nm, for an Abbe number of 24.1, which doesn't count, since the crystal absorbs at or near those wavelengths.", "Sunlight (AM1.5G) offers 3.7 mA/cm² above the band gap of 2.73 eV, of which a film 500 nm thick on a mirror, with no reflection at its front, absorbs 2.1. With only the radiative loss of a perfect absorber with that gap, a film's efficiency would be 4.7%. That is as uncertain as the absorption near the edge.", "The shift exceeds the gap that it corrects, so the strength of the absorption near the edge is uncertain. Where that absorption is strong, the index is uncertain too, even at long wavelengths. In a magnet one shift for all transitions is crude, and those within an ion's own shell, which colour many such crystals, are missing.", "The remaining notes are on the crystal's structure and ground state.", "Another structure of this formula, a measured one (COD 1008477) in space group I4/mmm, lies 8 meV per atom below the crystal."]}, "run_times": {"this_property": ["HSE06 single point with band energies (56 atoms, 8 k-points, bands at 4 k-points, spin-polarised): 2.1 min on 32 vCPUs (AMD EPYC).", "r²SCAN+U single point with independent-particle optics (56 atoms, 48 k-points, 24-point k-mesh for the optics, 521 bands, k·p interpolation between the k-points, spin-polarised): 6.7 min on 16 vCPUs (AMD EPYC).", "r²SCAN+U single point with independent-particle optics (56 atoms, 48 k-points, 1 k-point for the optics, 192 empty bands, spin-polarised): 9.2 min on 16 vCPUs (AMD EPYC).", "Together these used 5.4 vCPU-hours."]}}